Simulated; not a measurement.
{"formula": "La3Si2O8Cl", "space_group": "C2/c", "property": "relaxed structure and formation energy", "method": {"name": "r²SCAN", "program": "dft", "known_error": "On oxides and halides in our tests, it missed measured formation enthalpies by 0.07 eV per atom and volumes by 1% on average. Its competing phases and elements may have used any of our builds. Put on one zero, their energies agreed within 0.13 meV per atom in nine of ten, but about one magnetic run in fifty ended in another state."}, "notes": ["A learned potential took the relaxation's first steps, and DFT finished it. No distortion of lower symmetry was looked for, except any that an order of spins or orbitals brings, so the crystal may be unstable against one.", "The hull is built from a list of measured and predicted phases of these elements, in the same method. Most of those were relaxed by a learned potential and then loosely by DFT, which in a few left the potential's cell as it was.", "A label such as La1 counts that element's sites, in the structure's order.", "The gap in r²SCAN is typically 20 to 30% too narrow, by our tests."], "structure": {"cell": {"a": 14.547, "b": 6.53, "c": 8.855, "beta": 98.39}, "sites": [["La", "4e", 0, 0.0676, 0.25], ["La", "8f", 0.1849, 0.3963, 0.67], ["Si", "8f", 0.1583, 0.0557, 0.0265], ["O", "8f", 0.0789, 0.1209, 0.5323], ["O", "8f", 0.145, 0.2354, 0.1467], ["O", "8f", 0.1545, 0.1175, 0.8486], ["O", "8f", 0.2412, 0.4435, 0.4187], ["Cl", "4e", 0, 0.5257, 0.25]], "relaxed_in": "r²SCAN", "before_relaxation": {"source": "a measured one from the Crystallography Open Database", "space_group": "C2/c", "cell": {"a": 14.512, "b": 6.526, "c": 8.844, "beta": 98.35}, "sites": [["La", "4e", 0, 0.0685, 0.25], ["La", "8f", 0.1845, 0.3964, 0.6698], ["Si", "8f", 0.1583, 0.0559, 0.0264], ["O", "8f", 0.0785, 0.1206, 0.533], ["O", "8f", 0.1449, 0.2351, 0.1461], ["O", "8f", 0.1546, 0.119, 0.8485], ["O", "8f", 0.241, 0.4458, 0.4191], ["Cl", "4e", 0, 0.5269, 0.25]]}}, "values": {"formation_energy_eV_per_atom": -3.505, "energy_above_hull_meV_per_atom": 0, "cohesive_energy_eV_per_atom": 6.73, "band_gap_eV": 5.3, "gap_is_direct": false, "least_direct_gap_eV": 5.31, "density_g_per_cm3": 5.08, "volume_Å3_per_atom": 14.86, "magnetic_order": "none", "dimensions_of_bonding": 3, "is_polar": false, "nearest_neighbours_Å": {"Si–O": 1.62, "La–O": 2.47, "La–Cl": 2.92}, "neighbours": {"La1": "8 O at 2.59 to 2.68 Å, 2 Cl at 2.99 and 3.54 Å and 4 Si (2 at 3.21 and 2 at 3.25 Å)", "La2": "8 O at 2.47 to 2.88 Å and 1 Cl at 2.92 Å", "Si": "4 O (2 at 1.62 and 2 at 1.64 Å) [SiO₄ tetrahedron, angles 106 to 118°]", "O1, O2, O3 and O4": "1 Si at 1.62 to 1.64 Å and 3 La at 2.47 to 2.88 Å", "Cl": "4 La (2 at 2.92, 1 at 2.99 and 1 at 3.54 Å)"}, "shortest_distances_of_other_pairs_Å": {"Si–Si": 3.76, "La–La": 3.93}, "lowest_mixture_of_other_formulas": [{"formula": "La2Si2O7", "space_group": "P-1", "share_of_atoms": 0.786, "formation_energy_eV_per_atom": -3.49, "structure_is_from": "the Materials Project"}, {"formula": "LaOCl", "space_group": "P4/nmm", "share_of_atoms": 0.214, "formation_energy_eV_per_atom": -3.51, "structure_is_from": "the Materials Project"}], "energy_above_that_mixture_meV_per_atom": -11}, "measured": ["Measured at an unlisted temperature: a = 14.512 Å, b = 6.526 Å, c = 8.844 Å and β = 98.35° (Acta Crystallographica C 44, 1884, 1988; COD 2020189). The relaxed volume is 0.4% larger. In the measured cell, the relaxed fractional coordinates put every atom within 0.02 Å of its measured place.", "Measured: volume 14.80 Å³/atom (diffraction)."], "notes_on_the_results": {"notes": ["Through its 8 O and 2 Cl, La1 shares faces with 2 La, edges with 6 La and 4 Si, and corners with 4 La. Through its 8 O and 1 Cl, La2 shares faces with 3 La, edges with 3 La and 3 Si, and corners with 4 La and 2 Si. Through its 4 O, Si shares edges with 5 La, and corners with 2 La.", "The formation energy is relative to double hcp La, diamond Si, O₂ molecules and Cl₂ molecules.", "Another structure of this formula, one from the Materials Project in space group Cc, is level with the crystal, and has nearly the same volume.", "The relaxed crystal is itself among the listed phases, one from the Materials Project, and the Materials Project or the COD lists a sample in its space group.", "No moments survive from a start with parallel spins.", "The band gap is indirect, from Γ to a point near k = (0, 0.5, 0). The least direct gap lies at a point near k = (1, 0.38, 0). Here k is in the reciprocal axes of the conventional cell."]}, "run_times": {"relaxation_and_ground_state": ["The learned potential PET-MAD, first guess at the structure, which DFT may not use (28 atoms): 17 s on 4 vCPUs (Intel Xeon).", "r²SCAN single point, 2 runs (28 atoms): 11 s (30 k-points, spin-polarised) and 12 s (100 k-points) on 16 vCPUs (AMD EPYC).", "r²SCAN relaxation (28 atoms, 30 k-points, 5 steps): 19 s on 16 vCPUs (AMD EPYC).", "r²SCAN single point with band energies, 2 runs (28 atoms, 30 k-points): 10 s (bands at 32 k-points) and 21 s (bands at 78 k-points) on 16 vCPUs (AMD EPYC).", "Together these used 21 vCPU-minutes."]}}